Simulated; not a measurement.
{"formula": "Pb7O4(BO3)Br3", "space_group": "C2/c", "property": "an insulator's band gap by Slater's half-occupation idea, a semilocal stand-in for GW", "method": {"name": "the DFT-1/2 method, starting from the crystal as relaxed in r²SCAN", "program": "VASP 6.6.1; Quantum ESPRESSO 7.5 for the free atoms' tabulated potentials", "run_in": "PBEsol-1/2", "in_general": "Ferreira, Marques and Teles's method (2008) adds to PBEsol the change in an atom's potential on losing half an electron, cut off to give the widest gap. It is self-consistent, without spin–orbit coupling. Against Tran and Blaha's measured gaps (2017), ours average 0.3 eV too wide for 32 semiconductors (at worst 1.0), and too narrow for five wide-gap oxides (0.5), seven wide-gap halides (1.0), and copper(I) oxide and halides (0.9). Quantum ESPRESSO's atomic code gives that change in the potential, and VASP the levels. Our own scripts trim the change, add it to the PAW data, choose the shells and radii, and find the band edges.", "caveats": ["Its base functional and its rule for d shells were kept here partly because the alternatives overshot measured gaps further, and this crystal may have been among those compared."]}, "structure": {"cell": {"a": 16.476, "b": 8.943, "c": 21.545, "beta": 98.27}, "sites": [["Pb", "8f", 0.0316, 0.1526, 0.9477], ["Pb", "8f", 0.0387, 0.2394, 0.1138], ["Pb", "8f", 0.1109, 0.461, 0.5147], ["Pb", "8f", 0.115, 0.368, 0.6816], ["Pb", "8f", 0.1424, 0.2312, 0.283], ["Pb", "8f", 0.1885, 0.0654, 0.5773], ["Pb", "8f", 0.2315, 0.1677, 0.8543], ["B", "8f", 0.2173, 0.0039, 0.7143], ["O", "8f", 0.0155, 0.3468, 0.0187], ["O", "8f", 0.065, 0.0445, 0.0496], ["O", "8f", 0.1019, 0.2614, 0.5884], ["O", "8f", 0.1424, 0.4222, 0.1234], ["O", "8f", 0.1901, 0.1066, 0.1717], ["O", "8f", 0.2289, 0.031, 0.2776], ["O", "8f", 0.2317, 0.1463, 0.6945], ["Br", "4c", 0.25, 0.25, 0], ["Br", "4e", 0, 0.9641, 0.25], ["Br", "8f", 0.0737, 0.4627, 0.8491], ["Br", "8f", 0.1694, 0.1397, 0.4152]], "relaxed_in": "r²SCAN", "starting_structure": "a measured one from the Crystallography Open Database"}, "values": {"band_gap_in_PBEsol-1/2_in_eV": 3.2, "excess_of_the_least_direct_gap_over_the_band_gap_in_PBEsol-1/2_in_eV": 0.01}, "notes_on_the_results": {"notes": ["Band gap in PBEsol-1/2, by VASP, on the structure that r²SCAN gave: 3.20 eV, indirect, from a point near k = (0.15, 0.34, −0.03) to Γ. At their nearest, the two edges' k-points lie 0.25 Å⁻¹ apart. The least direct gap is 3.22 eV, at Γ. Here k is in the reciprocal axes of the conventional cell.", "In plain PBEsol, the valence top's projection on the atoms' orbitals is 57% O p and 26% Pb s. Br 4p held at least a quarter of the top at a later stage, once another shell had been corrected. Half an electron was taken from each of O 2p, Pb 6s and Br 4p.", "The radii were scanned on a coarser k-mesh, where plain PBEsol gives a gap of 1.82 eV. Each shell was scanned with the other kept shells corrected. With O 2p's potential cut off at 1.33, 1.56 and 1.82 Å, the gap is 3.10, 3.20 and 3.09 eV, against 2.07 without it, so 1.55 Å was taken, at the peak of a curve through those. With Pb 6s's potential cut off at 1.19, 1.39 and 1.63 Å, the gap is 3.18, 3.20 and 3.15 eV, against 3.00 without it, so 1.36 Å was taken, at the peak of a curve through those. With Br 4p's potential cut off at 1.47, 1.73 and 2.02 Å, the gap is 3.16, 3.21 and 3.14 eV, against 2.76 without it, so 1.71 Å was taken, at the peak of a curve through those.", "With the correction, the projection is 55% O p and 31% Pb s at the valence top, and 74% Pb p at the conduction bottom. Spin–orbit coupling, which is left out, would lower a bottom of Pb p and narrow the gap.", "Band gap in r²SCAN itself, by our DFT code in the ground state: 2.31 eV, indirect, from a point near k = (0.13, 0.4, 0) to Γ."]}, "run_times": {"this_calculation": ["VASP, PBEsol-1/2 ground state and band-edge search, with the coarser runs that choose the correction (72 atoms, 9 k-points): 12 h on 60 vCPUs (Intel Xeon)."]}}